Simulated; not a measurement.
{"formula": "Ba2IrO6", "space_group": "P6_3mc", "property": "magnetic ground state among collinear orders", "method": {"name": "r²SCAN", "program": "The DFT code, and the DFT code for spin–orbit coupling, in r²SCAN's locally collinear form", "known_error": "On oxides and halides that come out as metals without a U in our tests, it told rightly whether a magnet has a net moment or is an antiferromagnet in 25 of 44, and gave moments to 32 of 38 that have no magnetic order. Its competing phases and elements may have used one too. Put on one zero, their energies agreed within 0.13 meV per atom in nine of ten, but about one magnetic run in fifty ended in another state."}, "notes": ["The moments are spins alone, and a site's is that within a sphere whose radius is about 0.4 of its atom's shortest bond. That holds only a third to three quarters of a 4d or 5d ion's spin.", "A label such as O1 counts that element's sites, in the structure's order.", "The values with spin–orbit coupling rest on a further run, with no atom moved and the spins started along c. All the others leave it out.", "The polarisation is averaged over about 0.1 eV.", "Without a U, r²SCAN can turn an insulating oxide or halide with moments into a metal.", "The magnetic orders were compared without spin–orbit coupling, which is strong on Ir, and can change which is lowest.", "r²SCAN can give a metal moments that are too large, or that the real one lacks, and can choose the wrong order."], "caution": "Some of these results are doubtful; see the notes after them.", "structure": {"cell": {"a": 5.732, "c": 9.283}, "sites": [["Ba", "2a", 0, 0, 0], ["Ba", "2b", "1/3", "2/3", 0.2349], ["Ir", "2b", "1/3", "2/3", 0.8495], ["O", "6c", 0.1762, 0.8238, 0.7397], ["O", "6c", 0.4856, 0.5144, 0.9686]], "relaxed_in": "r²SCAN", "starting_structure": "a calculated one from the Alexandria database"}, "values": {"magnetic_order": "ferromagnetic", "kind_of_order_is_decided_in_this_method": true, "net_moment_μB_per_formula_unit": 1.0, "magnetisation_T": 0.088, "site_moments_μB": {"Ir": 0.36, "O1": 0.08, "O2": 0.04}, "spin_polarisation_at_fermi_level_percent": 93, "whole_band_gap_of_the_insulating_spin_eV": 0.83, "with_spin_orbit": {"sizes_of_spin_moments_μB": {"Ir": 0.33}, "net_spin_moment_μB_per_formula_unit": 0.92}, "without_it_on_the_same_k_points": {"sizes_of_spin_moments_μB": {"Ir": 0.37}, "net_spin_moment_μB_per_formula_unit": 1.0}, "list_of_orders": [{"order": "parallel spins", "energy_meV_per_magnetic_atom": 0}, {"order": "spins opposed in half of the Ir–Ir pairs at 5.70 Å and none at 5.73 Å", "energy_meV_per_magnetic_atom": 9.7}, {"order": "spins opposed in 1/3 of the Ir–Ir pairs at 5.70 Å and 2/3 at 5.73 Å", "energy_meV_per_magnetic_atom": 21}, {"order": "spins opposed in all of the Ir–Ir pairs at 5.70 Å and none at 5.73 Å", "energy_meV_per_magnetic_atom": 23}]}, "ground_state": {"method": "r²SCAN", "program": "The DFT code, and the DFT code for spin–orbit coupling, in r²SCAN's locally collinear form", "energy_above_hull_meV_per_atom": 73}, "notes_on_the_results": {"notes": ["By their coarse meshes of k-points, the list's energies can be several meV off.", "This is the lowest state found from nine collinear starts. The list's distances and energies, per Ir, are from rougher runs with fewer k-points, on the structure relaxed from parallel spins. With the full k-points, and relaxed only where that promised a gain, the best other state lies 9.6 meV per Ir higher. The list leaves out further states, from +24 up.", "The Ir ions lie on a symmetry axis and, by a rough count from the net moment, may have their d level partly filled. Uniform strains that split it led to no clearly lower state, but no run started from a Jahn–Teller distortion that alternates from ion to ion. So r²SCAN could have missed a gap that needs such a distortion, or an order of the orbitals or charges.", "It is a half-metal, with its gap in the minority spin. The polarisation's average reaches an edge of that gap, so the polarisation isn't a half-metal's 100% in the other spin, and the crystal may only be near one.", "Spin–orbit coupling takes the ground state's density of states at the Fermi level from 0.38 to 0.47 per eV per atom. The states vary steeply with energy near the Fermi level, so their average can be far from the density at that level itself.", "With spin–orbit coupling, Ir's spin density can point many ways within each atom, and r²SCAN has no unique form for that. The run with it takes the locally collinear form, which follows the spin's direction at each point. The gap and Ir's spin can depend strongly on that choice, and on the code. The projected form, which is the DFT code's default and takes only the spin along one axis, tends to give narrower gaps, and the multicollinear form wider ones. None is known to be the most accurate.", "The integral of the spin density's size, whatever its direction, is 0.96 μB per formula unit with the coupling and 1.04 without it."]}}